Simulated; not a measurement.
{"formula": "Rh4Zn3Si", "space_group": "I4/mmm", "property": "optical response and colour of a metal", "method": {"name": "r²SCAN", "program": "dft", "known_error": "In our tests on 21 metals, its reflectance near 633 nm missed the measured one by 4 percentage points in the median, but by 19 to 28 in copper, TiN and AuAl₂, and in an earlier test by 38 in VN."}, "notes": ["The spectrum is that of independent particles, without local fields or spin–orbit coupling. The free electrons' damping isn't calculated, but taken as 0.1 eV. The transitions between bands are smeared by 0.1 eV, and their lifetimes, which would smooth peaks and dips, are left out.", "A reflectance is a flat surface's at normal incidence, and the colour is that of its mirror reflection in daylight. They and ε are means over polarisations. The film is free-standing and has that mean ε, and the sunlight is AM1.5G. The sphere is far smaller than the wavelength, and a value for a range is a mean over photon energy. The dip is the lowest clear local minimum from 390 to 750 nm, and its place is only rough.", "The lowest plasmon is taken as the first energy at which ε₁ rises through zero with an ε₂ under 2, or under 5 if that zero is sharp. The strongest peak of energy loss can lie far higher. Over 8 eV ε₁ often grazes zero, so the plasmon can be many eV wide, and another zero could have counted. Its energy hasn't been tested against measurement."], "values": {"unscreened_plasma_energy_of_free_electrons_eV": 5.93, "least_unscreened_plasma_energy_over_polarisations_eV": 5.86, "polarisation_of_plasmon_and_onset": "none, as they are those of the mean ε", "lowest_plasmon_eV": 19.34, "interband_onset_eV": null, "reflectance_percent": {"450 nm": 50, "550 nm": 50, "633 nm": 48, "650 nm": 49}, "permittivity_at_633_nm": {"ε1": 2.0, "ε2": 16}, "dip_in_reflectance": {"wavelength_nm": 610, "reflectance_percent": 48}, "interband_ε2": {"0.5 eV": 14, "0.75 eV": 14, "1 eV": 15, "1.25 eV": 16, "1.5 eV": 17, "2 eV": 16, "3 eV": 12, "5 eV": 4.7}, "colour_CIELAB": {"L*": 76, "a*": -2, "b*": -1, "C*": 2}, "sunlight_absorbed_by_an_opaque_piece_percent": 43, "daylight_through_a_10_nm_film_percent": 26, "width_of_hyperbolic_range_eV": 0.0, "absorption_of_a_small_sphere_in_water_um2_per_um3": {"400 to 700 nm": 16, "700 to 1350 nm": 7.6}, "mean_interband_ε2_from_800_to_2500_nm": 15}, "structure": {"cell": {"a": 4.177, "c": 11.93}, "sites": [["Rh", "8g", 0, 0.5, 0.1197], ["Zn", "2a", 0, 0, 0], ["Zn", "4e", 0, 0, 0.2474], ["Si", "2b", 0, 0, 0.5]], "relaxed_in": "r²SCAN", "starting_structure": "a calculated one from the Alexandria database"}, "ground_state": {"method": "r²SCAN", "program": "dft", "energy_above_hull_meV_per_atom": 12, "magnetic_order": "none"}, "notes_on_the_results": {"notes": ["The free electrons' plasma energy is 5.93 eV (6.0 across c and 5.9 along c). The mean ε₁ first rises through zero at 1.69 eV, but with an ε₂ of 17 that is too damped to count as a plasmon. The lowest zero that is sharp, or has little loss, is the plasmon at 19.34 eV.", "Up to 8 eV, the mean ε₂ of the transitions between bands has a local peak of 18 at 2.3 eV. It is already over 1 at 0.3 eV, the lowest energy that is looked at, so no onset is given. A clear window, in which it stays under 1 just above the plasmon, is looked for only where the plasmon lies under 5 eV.", "At 633 nm, depending on the polarisation, it reflects 49% across c and 47% along c, a contrast of 2 points.", "Between 0.5 and 5 eV, a small sphere of it in water absorbs with its most prominent peak at 4.56 eV, where its cross-section for each volume is 63 μm² per μm³ and ε is −0.31 + 5.8i for the polarisation that absorbs most. The sphere's plasmon needs ε₁ near −3.5 and a small ε₂.", "From 2.33 eV to 2.61 eV, ε₁ is negative for one polarisation and positive for another, and that is the widest of several such stretches. But to count as hyperbolic it has to be larger in size than ε₂ in both, and no such range is 0.05 eV wide. Within that stretch it comes nearest at 2.38 eV, where ε is −1.1 + 18i across c and 1.0 + 17i along c.", "The remaining notes are on the crystal's structure and ground state.", "The crystal lies 12 meV per atom above another structure of this formula, one built by analogy with a form of Rh₄Zn₃In, in space group R-3m."]}, "run_times": {"this_property": ["r²SCAN single point with independent-particle optics (8 atoms, 576 k-points, 109 bands, k·p interpolation between the k-points): 2.0 min on 4 vCPUs (Intel Xeon)."]}}